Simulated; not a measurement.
{"formula": "MgAgAl", "space_group": "Imma", "property": "Bader charges", "method": {"name": "r²SCAN, with Bader's analysis of the density", "program": "our DFT code", "known_error": "In our tests on over 100 crystals, our DFT code's and VASP's mean charges of an element differed by 0.01 e in the median, and by about 0.3 e at most, in perchlorates, where our DFT code's match a calculation with all the electrons."}, "notes": ["A Bader charge is not an oxidation state: in a salt it's usually smaller, and in an alloy it also counts how the atoms share the space.", "Our own script averages the atoms' charges, and gives any maximum of the density on a bond between two like atoms of a non-metal or metalloid to those atoms.", "Electrons between the atoms, as in an electride, count as an atom's unless the density has a maximum there."], "structure": {"cell": {"a": 5.33, "b": 5.5, "c": 7.388}, "sites": [["Mg", "4e", 0, 0.25, 0.6253], ["Ag", "4a", 0, 0, 0], ["Al", "4c", 0.25, 0.25, 0.25]], "relaxed_in": "r²SCAN", "starting_structure": "a calculated one from the Alexandria database"}, "values": {"mean_charges_e": {"Mg": 1.56, "Ag": -1.72, "Al": 0.16}, "mean_basin_volumes_Å3": {"Mg": 6.9, "Ag": 28.7, "Al": 18.6}}, "ground_state": {"method": "r²SCAN", "program": "our DFT code", "energy_above_hull_meV_per_atom": 15, "magnetic_order": "none"}, "notes_on_the_results": {"notes": ["The remaining notes are on the crystal's structure and ground state.", "The crystal lies 15 meV per atom above another structure of this formula, one from our own calculations in space group Cmcm."]}, "run_times": {"this_property": ["Our DFT code, r²SCAN single point with Bader charges (6 atoms, 10×10×10 k-mesh): 19 s on 4 vCPUs (AMD EPYC)."]}}